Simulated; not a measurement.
{"formula": "Cs2RbSn2F7", "space_group": "C2/m", "property": "band gap", "method": {"name": "HSE06, without phonons or spin–orbit coupling, but for the values that name the coupling", "program": "dft"}, "notes": ["The change that spin–orbit coupling makes to the gap is from HSE06 made self-consistent with it.", "Coordinates of k are in the reciprocal axes of the conventional cell."], "structure": {"cell": {"a": 7.002, "b": 7.092, "c": 11.57, "beta": 102.77}, "sites": [["Cs", "4i", 0.1582, 0, 0.3582], ["Rb", "2a", 0, 0, 0], ["Sn", "4i", 0.4185, 0, 0.8015], ["F", "2b", 0, 0.5, 0], ["F", "4i", 0.2365, 0, 0.6128], ["F", "8j", 0.22, 0.1988, 0.8304]], "relaxed_in": "r²SCAN", "starting_structure": "a calculated one from the Alexandria database"}, "values": {"band_gap_eV": 4.24, "gap_type": "indirect", "valence_top_at": "zone-boundary point k = (0, 1, 0)", "conduction_bottom_at": "Γ", "least_direct_gap_eV": 4.43, "least_direct_gap_at": "zone-boundary point k = (1, 0, −0.5)", "band_gap_with_spin_orbit_eV": 4.24, "least_direct_gap_with_spin_orbit_eV": 4.4}, "ground_state": {"method": "r²SCAN", "program": "dft", "energy_above_hull_meV_per_atom": 66, "band_gap_eV": 3.67, "band_gap_with_spin_orbit_eV": 3.67, "magnetic_order": "none"}, "notes_on_the_results": {"on_the_method": {"known_error": "In our tests on ten ionic halides to which it gave 4 to 6 eV, HSE06 was 1.1 to 2.6 eV narrower than the measured band gap."}}, "run_times": {"this_property": ["HSE06 single point with band energies, 2 runs (12 atoms): 5 s (16 k-points, bands at 1 k-point) and 14 s (30 k-points, bands at 4 k-points) on 16 vCPUs.", "HSE06+SOC single point with band energies (12 atoms, 16 k-points, bands at 1 k-point): 49 s on 16 vCPUs (Intel Xeon).", "Together these used 18 vCPU-minutes."]}}